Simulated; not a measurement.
{"formula": "Sc4Ni2Pd", "space_group": "R-3m", "property": "Bader charges", "method": {"name": "r²SCAN, with Bader's analysis of the density", "program": "our DFT code", "known_error": "In our tests on over 100 crystals, our DFT code's and VASP's mean charges of an element differed by 0.01 e in the median, and by about 0.3 e at most, in perchlorates, where our DFT code's match a calculation with all the electrons."}, "notes": ["Sites are numbered by element in the order of the structure's list, and are given only where an element's atoms differ by 0.05 e or more.", "A Bader charge is not an oxidation state: in a salt it's usually smaller, and in an alloy it also counts how the atoms share the space.", "Our own script averages the atoms' charges, and gives any maximum of the density on a bond between two like atoms of a non-metal or metalloid to those atoms.", "Electrons between the atoms, as in an electride, count as an atom's unless the density has a maximum there."], "caution": "The crystal's structure or ground state is in some doubt; see the notes after the results.", "values": {"mean_charges_e": {"Sc": 1.43, "Ni": -2.01, "Pd": -1.72}, "charges_of_unlike_sites_e": {"Sc1": 1.37, "Sc2": 1.49}, "mean_basin_volumes_Å3": {"Sc": 12.4, "Ni": 26.5, "Pd": 23.9}}, "structure": {"cell": {"a": 4.498, "c": 21.64}, "sites": [["Sc", "6c", 0, 0, 0.1293], ["Sc", "6c", 0, 0, 0.3808], ["Ni", "6c", 0, 0, 0.2538], ["Pd", "3a", 0, 0, 0]], "relaxed_in": "r²SCAN", "starting_structure": "a calculated one from the Alexandria database"}, "ground_state": {"method": "r²SCAN", "program": "our DFT code", "energy_above_hull_meV_per_atom": 68, "magnetic_order": "ferromagnetic", "kind_of_order_is_decided_in_this_method": false}, "notes_on_the_results": {"notes": ["The remaining notes are on the crystal's structure and ground state.", "The magnetic order is undecided, since the lowest states are too close to rank with confidence. DFT often gives a metal weak moments that the real one lacks, so this one's may not be real."]}, "run_times": {"this_property": ["Our DFT code, r²SCAN single point with Bader charges (7 atoms, 864 k-points, spin-polarised): 87 s on 4 vCPUs (AMD EPYC)."]}}